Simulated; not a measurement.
{"material": "amorphous Ca₀.₇Si₀.₃O₁.₁₁N₀.₁₂ on InP", "family": "amorphous insulators on silicon, germanium and other cubic channels", "design": {"channel": "InP", "host": "Ca", "guest": "Si", "share": 0.3, "nitrogen": 0.1}, "what": "one periodic stack of amorphous Ca₀.₇Si₀.₃O₁.₁₁N₀.₁₂ and InP(001), with two interfaces", "formula": "Ca49In48N10O88P40Si21", "method": "A stack is periodic, with two abrupt interfaces on InP(001), and has no native oxide, interlayer, hydrogen or fixed charge. Both of the channel's faces end in In. The insulator has just enough extra anions to take the electrons of the faces' cut bonds. The insulator was melted and quenched between the faces by the learned potential PET-MAD, with every mass set to 25 u, under restraints that keep the channel whole, its back bonds free of anions, the anions apart and the film unpolarised. Then r²SCAN relaxed it for up to about eight steps at one k-point, with the channel's inner planes held, and lined up the two sides by the potentials at their atoms. The insulator's edges are medians over 6 cells of the glass alone, which PET-MAD quenched and r²SCAN relaxed. They are from PBE0 with 1/ε∞ of exact exchange, in one snapshot of PET-MAD's zero-point and 300 K vibrations. The channel's edges are HSE06's at r²SCAN's lattice, with the valence edge raised as spin–orbit coupling raises r²SCAN's. The code is our DFT code, but for the channel's lattice and spin–orbit shift and the glass's ε∞, which are VASP's.", "check_against_measurements": {"summary": "This method failed its check, against internal photoemission from one group on 12 channels and photoemission from seven groups on silicon. Between channels, a change in the insulator's conduction edge over the channel's valence edge was 0.68 eV off (root mean square), where 0.5 was allowed and predicting no change gives 0.70. A change of insulator was 0.69 eV off for electrons, against 0.64, and 0.87 for holes, against 0.92. Without silica, both were about twice as far off as predicting no change. Against internal photoemission, the conduction edges of insulators other than silica lay 0.5 eV too low on silicon, on average, and 0.5 eV too high on germanium. Barriers for holes were 0.7 eV too high on average, and Al₂O₃'s and HfO₂'s on silicon 0.9 to 2.3 eV too high. Nine of the alloy channels weren't compared, SiGe among them. The channel's gap, which the barrier for electrons subtracts, is unchecked, as are the density, the permittivity and the bonds.", "properties": {}}, "caveats": ["The potential feels no long-range field, and it sets where the ions near the interface end up, and so the interface's dipole. Melting eight pairs again in r²SCAN moved their mean barriers by up to 0.7 eV, and the standard errors leave that out.", "A stack has a gap if r²SCAN gives it over 0.3 eV at its one k-point. The others are averaged in, and the mean is unsound if they are the majority.", "By our own rule, a cell is partly crystallised if its cations' strongest Bragg peak is over half a perfect crystal's. Glassy ones have 0.15 to 0.4 of it, and some lie between.", "The hybrid's gaps of these glasses can miss those of real films by about 2 eV either way. Silica's is 9.9 eV against a measured 8.9 (Afanas'ev and Stesmans, 2000)."], "this_stack": {"electron_barrier_ev": 2.691, "hole_barrier_ev": 1.037, "r2scan_gap_at_one_k_point_ev": 1.193}, "mean_of_all_stacks": {"electron_barrier_ev": 2.645, "hole_barrier_ev": 1.084, "percent_with_a_gap": 90.0}, "partly_crystallised": false, "strongest_bragg_peak_of_the_cations": 0.187, "mean_atom_of_the_channel_faces": {"bonds_to_insulator_anions": 2.25, "bonds_to_insulator_cations": 0.25, "bonds_along_the_face": 0.0, "share_with_under_four_bonds": 0.0}, "largest_force_left_ev_angstrom": 0.159, "quench_ps": 13.8, "structure_from_learned_potential": {"lattice_angstrom": [[11.81, 0.0, 0.0], [0.0, 11.81, 0.0], [0.0, 0.0, 35.278]], "sites_fractional": [["In", 0.0096, 0.9883, 0.4204], ["In", 0.3061, 0.3071, 0.4325], ["In", 0.0137, 0.4883, 0.4204], ["In", 0.2364, 0.7299, 0.4152], ["In", 0.5342, 0.0295, 0.4155], ["In", 0.7787, 0.2622, 0.4158], ["In", 0.5265, 0.5047, 0.4127], ["In", 0.8054, 0.7735, 0.4231], ["P", 0.1462, 0.3686, 0.3806], ["P", 0.3814, 0.1445, 0.3833], ["P", 0.1325, 0.8747, 0.3762], ["P", 0.3869, 0.6279, 0.3756], ["P", 0.6355, 0.3672, 0.3737], ["P", 0.899, 0.1299, 0.375], ["P", 0.6352, 0.8695, 0.3807], ["P", 0.8933, 0.6279, 0.3763], ["In", 0.0132, 0.2596, 0.3341], ["In", 0.2585, 0.01, 0.3367], ["In", 0.0045, 0.754, 0.333], ["In", 0.2541, 0.502, 0.3356], ["In", 0.5001, 0.2511, 0.3338], ["In", 0.7572, 0.0047, 0.3366], ["In", 0.5071, 0.7578, 0.3347], ["In", 0.7582, 0.5078, 0.3353], ["P", 0.125, 0.125, 0.2929], ["P", 0.375, 0.375, 0.2929], ["P", 0.125, 0.625, 0.2929], ["P", 0.375, 0.875, 0.2929], ["P", 0.625, 0.125, 0.2929], ["P", 0.875, 0.375, 0.2929], ["P", 0.625, 0.625, 0.2929], ["P", 0.875, 0.875, 0.2929], ["In", 0.0, 0.0, 0.2511], ["In", 0.25, 0.25, 0.2511], ["In", 0.0, 0.5, 0.2511], ["In", 0.25, 0.75, 0.2511], ["In", 0.5, 0.0, 0.2511], ["In", 0.75, 0.25, 0.2511], ["In", 0.5, 0.5, 0.2511], ["In", 0.75, 0.75, 0.2511], ["P", 0.125, 0.375, 0.2092], ["P", 0.375, 0.125, 0.2092], ["P", 0.125, 0.875, 0.2092], ["P", 0.375, 0.625, 0.2092], ["P", 0.625, 0.375, 0.2092], ["P", 0.875, 0.125, 0.2092], ["P", 0.625, 0.875, 0.2092], ["P", 0.875, 0.625, 0.2092], ["In", 0.0, 0.25, 0.1674], ["In", 0.25, 0.0, 0.1674], ["In", 0.0, 0.75, 0.1674], ["In", 0.25, 0.5, 0.1674], ["In", 0.5, 0.25, 0.1674], ["In", 0.75, 0.0, 0.1674], ["In", 0.5, 0.75, 0.1674], ["In", 0.75, 0.5, 0.1674], ["P", 0.125, 0.125, 0.1255], ["P", 0.375, 0.375, 0.1255], ["P", 0.125, 0.625, 0.1255], ["P", 0.375, 0.875, 0.1255], ["P", 0.625, 0.125, 0.1255], ["P", 0.875, 0.375, 0.1255], ["P", 0.625, 0.625, 0.1255], ["P", 0.875, 0.875, 0.1255], ["In", 0.0012, 0.0009, 0.0838], ["In", 0.2439, 0.2585, 0.0838], ["In", 0.9885, 0.512, 0.0827], ["In", 0.2459, 0.7534, 0.0819], ["In", 0.4978, 0.0045, 0.0832], ["In", 0.7461, 0.2527, 0.0842], ["In", 0.4918, 0.509, 0.0811], ["In", 0.7447, 0.753, 0.0823], ["P", 0.127, 0.3967, 0.0418], ["P", 0.368, 0.13, 0.0441], ["P", 0.1147, 0.8768, 0.0365], ["P", 0.3636, 0.6415, 0.0335], ["P", 0.6138, 0.3711, 0.0432], ["P", 0.8799, 0.1294, 0.0432], ["P", 0.6245, 0.8866, 0.0377], ["P", 0.8498, 0.6193, 0.039], ["In", 0.9983, 0.27, 0.0057], ["In", 0.2557, 0.9993, 0.0007], ["In", 0.9625, 0.7593, 0.9992], ["In", 0.1972, 0.5512, 0.993], ["In", 0.4748, 0.2624, 0.998], ["In", 0.7546, 0.0168, 0.9979], ["In", 0.4919, 0.78, 0.993], ["In", 0.7416, 0.4465, 0.9912], ["Ca", 0.3265, 0.5924, 0.4852], ["Ca", 0.1962, 0.4077, 0.8581], ["Si", 0.3361, 0.2877, 0.8034], ["O", 0.9217, 0.0795, 0.8212], ["O", 0.6329, 0.3358, 0.8039], ["Si", 0.8094, 0.8984, 0.9184], ["Ca", 0.172, 0.7477, 0.6491], ["Si", 0.5808, 0.7208, 0.544], ["O", 0.0173, 0.5797, 0.5614], ["O", 0.8348, 0.7051, 0.6186], ["O", 0.7488, 0.5565, 0.9465], ["N", 0.3499, 0.4279, 0.8132], ["O", 0.648, 0.6189, 0.5666], ["Ca", 0.8528, 0.9088, 0.6098], ["Ca", 0.5162, 0.3515, 0.8575], ["O", 0.4073, 0.4655, 0.7012], ["Ca", 0.9808, 0.4508, 0.6185], ["Ca", 0.6048, 0.425, 0.7496], ["Si", 0.2218, 0.8437, 0.8267], ["Ca", 0.0425, 0.5788, 0.4968], ["Ca", 0.4715, 0.267, 0.5929], ["O", 0.9674, 0.8373, 0.6631], ["O", 0.6073, 0.349, 0.9582], ["Ca", 0.8236, 0.2625, 0.6575], ["O", 0.8044, 0.4149, 0.5796], ["O", 0.7621, 0.4955, 0.5035], ["Ca", 0.0457, 0.0024, 0.5371], ["O", 0.2092, 0.5309, 0.5292], ["O", 0.4123, 0.4398, 0.4522], ["O", 0.0323, 0.9911, 0.7396], ["Ca", 0.9579, 0.5353, 0.7702], ["O", 0.2174, 0.6661, 0.5913], ["O", 0.3658, 0.2605, 0.7584], ["Ca", 0.9862, 0.0353, 0.679], ["Ca", 0.6333, 0.0478, 0.8791], ["O", 0.4222, 0.2055, 0.8289], ["Si", 0.7254, 0.2971, 0.5822], ["O", 0.8815, 0.8606, 0.5435], ["O", 0.4676, 0.4702, 0.6117], ["Si", 0.9707, 0.1779, 0.592], ["Si", 0.5618, 0.9161, 0.7446], ["O", 0.3445, 0.6512, 0.7556], ["O", 0.5456, 0.8208, 0.7122], ["O", 0.8415, 0.8832, 0.965], ["Ca", 0.403, 0.1616, 0.7046], ["Si", 0.1676, 0.1628, 0.9291], ["Ca", 0.9913, 0.7989, 0.7341], ["N", 0.6368, 0.2822, 0.545], ["O", 0.5938, 0.588, 0.7776], ["Ca", 0.4587, 0.8148, 0.8965], ["O", 0.6719, 0.0828, 0.8194], ["Si", 0.6325, 0.224, 0.9377], ["O", 0.7335, 0.1587, 0.9634], ["O", 0.6132, 0.2158, 0.7052], ["O", 0.5583, 0.0352, 0.664], ["Ca", 0.5797, 0.1152, 0.5124], ["O", 0.1151, 0.8356, 0.855], ["Ca", 0.306, 0.4431, 0.6452], ["Ca", 0.2944, 0.093, 0.8576], ["Ca", 0.7067, 0.5115, 0.8232], ["O", 0.6541, 0.5962, 0.4434], ["Ca", 0.7868, 0.977, 0.7899], ["N", 0.677, 0.2386, 0.8926], ["O", 0.8656, 0.1707, 0.4661], ["O", 0.4475, 0.9951, 0.7467], ["Si", 0.7868, 0.5358, 0.697], ["O", 0.6753, 0.8711, 0.9088], ["Si", 0.9413, 0.4609, 0.8524], ["O", 0.5066, 0.6989, 0.9427], ["O", 0.492, 0.6493, 0.5156], ["Ca", 0.2933, 0.4589, 0.75], ["O", 0.7036, 0.9555, 0.5734], ["Ca", 0.2176, 0.1555, 0.6379], ["O", 0.3888, 0.425, 0.9021], ["Ca", 0.7137, 0.7102, 0.7529], ["O", 0.3658, 0.7284, 0.656], ["Ca", 0.54, 0.5173, 0.9298], ["Ca", 0.1882, 0.3162, 0.5439], ["O", 0.3347, 0.9954, 0.6119], ["O", 0.8907, 0.721, 0.7849], ["O", 0.1317, 0.5863, 0.7471], ["O", 0.0551, 0.6386, 0.9708], ["O", 0.4347, 0.0057, 0.8962], ["Si", 0.3263, 0.0588, 0.5706], ["Ca", 0.8807, 0.2188, 0.9226], ["O", 0.3406, 0.7916, 0.8425], ["O", 0.7949, 0.4803, 0.7393], ["O", 0.1802, 0.7753, 0.7872], ["O", 0.5078, 0.7927, 0.5743], ["Si", 0.9166, 0.7033, 0.6569], ["Ca", 0.4052, 0.6563, 0.5998], ["O", 0.6771, 0.1141, 0.442], ["N", 0.8513, 0.9366, 0.4417], ["O", 0.1457, 0.6048, 0.4439], ["Ca", 0.5362, 0.3712, 0.6681], ["O", 0.2455, 0.2487, 0.4821], ["O", 0.0276, 0.6237, 0.649], ["Si", 0.773, 0.5404, 0.4605], ["N", 0.5092, 0.1502, 0.95], ["Si", 0.2999, 0.3886, 0.9346], ["Si", 0.154, 0.5625, 0.571], ["Ca", 0.5929, 0.4711, 0.5279], ["Ca", 0.4688, 0.6469, 0.7039], ["O", 0.3293, 0.7803, 0.462], ["O", 0.8621, 0.5654, 0.8691], ["O", 0.1232, 0.1072, 0.8899], ["O", 0.868, 0.6433, 0.4631], ["O", 0.4121, 0.9295, 0.968], ["O", 0.0528, 0.5251, 0.8344], ["N", 0.0166, 0.2107, 0.5462], ["Ca", 0.9968, 0.9819, 0.871], ["O", 0.8397, 0.0265, 0.9054], ["Ca", 0.5239, 0.7953, 0.4685], ["N", 0.8476, 0.6678, 0.6981], ["Ca", 0.977, 0.7111, 0.8441], ["Ca", 0.4414, 0.6167, 0.8151], ["O", 0.1977, 0.4816, 0.9383], ["N", 0.0128, 0.2368, 0.6345], ["Si", 0.2161, 0.6941, 0.7507], ["O", 0.2076, 0.2425, 0.8157], ["Ca", 0.6886, 0.5278, 0.6203], ["O", 0.4593, 0.0763, 0.5576], ["Ca", 0.3977, 0.9109, 0.6732], ["O", 0.0103, 0.4063, 0.4755], ["O", 0.583, 0.5729, 0.8672], ["O", 0.2338, 0.2795, 0.9139], ["Ca", 0.8359, 0.6607, 0.5533], ["Ca", 0.7231, 0.6742, 0.9002], ["O", 0.9737, 0.3746, 0.8862], ["N", 0.2721, 0.0839, 0.9488], ["O", 0.9876, 0.0367, 0.5989], ["Si", 0.7912, 0.0515, 0.4622], ["O", 0.4804, 0.9865, 0.4691], ["O", 0.6466, 0.5377, 0.6872], ["O", 0.2437, 0.9971, 0.5404], ["O", 0.8898, 0.364, 0.9715], ["Ca", 0.8648, 0.3309, 0.5167], ["O", 0.6633, 0.0131, 0.7321], ["O", 0.2575, 0.0463, 0.6898], ["Ca", 0.9466, 0.5133, 0.9356], ["Si", 0.6571, 0.0871, 0.6917], ["Si", 0.7513, 0.9021, 0.534], ["O", 0.883, 0.8097, 0.8927], ["O", 0.835, 0.4552, 0.6629], ["O", 0.6265, 0.8613, 0.7805], ["O", 0.0999, 0.0236, 0.4689], ["O", 0.2872, 0.1915, 0.5779], ["O", 0.8231, 0.198, 0.5911], ["O", 0.0595, 0.188, 0.9564], ["O", 0.1684, 0.4467, 0.5965], ["O", 0.1913, 0.7828, 0.7158], ["Ca", 0.0743, 0.1115, 0.7915], ["Ca", 0.7797, 0.2335, 0.8327], ["Ca", 0.288, 0.9743, 0.4797], ["O", 0.7489, 0.0158, 0.5051], ["Si", 0.4126, 0.0478, 0.9404], ["Ca", 0.5498, 0.1604, 0.7826], ["O", 0.3728, 0.2666, 0.6514], ["O", 0.6557, 0.3082, 0.6227], ["O", 0.8176, 0.434, 0.4336], ["O", 0.3549, 0.3746, 0.976], ["Ca", 0.2316, 0.9558, 0.7442], ["N", 0.6705, 0.7965, 0.5161], ["Ca", 0.5387, 0.9603, 0.6011], ["O", 0.875, 0.4058, 0.8166], ["O", 0.7867, 0.0821, 0.6751], ["O", 0.2256, 0.9773, 0.8115], ["Ca", 0.0612, 0.2128, 0.4762]]}, "structure_after_r2scan": {"lattice_angstrom": [[11.81, 0.0, 0.0], [0.0, 11.81, 0.0], [0.0, 0.0, 35.278]], "sites_fractional": [["In", 0.0022, 0.9813, 0.419], ["In", 0.2949, 0.294, 0.4325], ["In", 0.0102, 0.479, 0.4209], ["In", 0.2251, 0.7247, 0.4171], ["In", 0.5292, 0.0192, 0.4153], ["In", 0.7721, 0.2515, 0.4174], ["In", 0.5128, 0.49, 0.4153], ["In", 0.8021, 0.7669, 0.4221], ["P", 0.1442, 0.3637, 0.3805], ["P", 0.3797, 0.1385, 0.3827], ["P", 0.1292, 0.8696, 0.3757], ["P", 0.3821, 0.624, 0.378], ["P", 0.6315, 0.3625, 0.375], ["P", 0.8946, 0.1269, 0.3753], ["P", 0.633, 0.8614, 0.3806], ["P", 0.8912, 0.6208, 0.3766], ["In", 0.01, 0.2566, 0.3342], ["In", 0.2564, 0.0069, 0.3367], ["In", 0.0007, 0.7492, 0.333], ["In", 0.2523, 0.5, 0.336], ["In", 0.498, 0.2486, 0.3339], ["In", 0.7533, 0.0006, 0.3368], ["In", 0.5018, 0.7519, 0.3352], ["In", 0.7536, 0.5037, 0.3358], ["P", 0.125, 0.125, 0.2929], ["P", 0.375, 0.375, 0.2929], ["P", 0.125, 0.625, 0.2929], ["P", 0.375, 0.875, 0.2929], ["P", 0.625, 0.125, 0.2929], ["P", 0.875, 0.375, 0.2929], ["P", 0.625, 0.625, 0.2929], ["P", 0.875, 0.875, 0.2929], ["In", 0.0, 0.0, 0.2511], ["In", 0.25, 0.25, 0.2511], ["In", 0.0, 0.5, 0.2511], ["In", 0.25, 0.75, 0.2511], ["In", 0.5, 0.0, 0.2511], ["In", 0.75, 0.25, 0.2511], ["In", 0.5, 0.5, 0.2511], ["In", 0.75, 0.75, 0.2511], ["P", 0.125, 0.375, 0.2092], ["P", 0.375, 0.125, 0.2092], ["P", 0.125, 0.875, 0.2092], ["P", 0.375, 0.625, 0.2092], ["P", 0.625, 0.375, 0.2092], ["P", 0.875, 0.125, 0.2092], ["P", 0.625, 0.875, 0.2092], ["P", 0.875, 0.625, 0.2092], ["In", 0.0, 0.25, 0.1674], ["In", 0.25, 0.0, 0.1674], ["In", 0.0, 0.75, 0.1674], ["In", 0.25, 0.5, 0.1674], ["In", 0.5, 0.25, 0.1674], ["In", 0.75, 0.0, 0.1674], ["In", 0.5, 0.75, 0.1674], ["In", 0.75, 0.5, 0.1674], ["P", 0.125, 0.125, 0.1255], ["P", 0.375, 0.375, 0.1255], ["P", 0.125, 0.625, 0.1255], ["P", 0.375, 0.875, 0.1255], ["P", 0.625, 0.125, 0.1255], ["P", 0.875, 0.375, 0.1255], ["P", 0.625, 0.625, 0.1255], ["P", 0.875, 0.875, 0.1255], ["In", 0.0018, 0.9989, 0.0841], ["In", 0.2447, 0.2576, 0.084], ["In", 0.9888, 0.5097, 0.0825], ["In", 0.2473, 0.7501, 0.0818], ["In", 0.4996, 0.0011, 0.0831], ["In", 0.7467, 0.2516, 0.0841], ["In", 0.4925, 0.5069, 0.0809], ["In", 0.7471, 0.7499, 0.0823], ["P", 0.1246, 0.3901, 0.042], ["P", 0.363, 0.1225, 0.0452], ["P", 0.1108, 0.8689, 0.0381], ["P", 0.3618, 0.6321, 0.0341], ["P", 0.6046, 0.3589, 0.0436], ["P", 0.8781, 0.1245, 0.0436], ["P", 0.6232, 0.8784, 0.0384], ["P", 0.8446, 0.609, 0.0397], ["In", 0.9992, 0.2601, 0.0053], ["In", 0.2506, 0.9904, 0.0027], ["In", 0.9622, 0.7468, 0.0014], ["In", 0.1967, 0.5371, 0.9926], ["In", 0.4637, 0.2458, 0.9961], ["In", 0.7548, 0.0061, 0.9996], ["In", 0.4889, 0.7701, 0.9936], ["In", 0.7331, 0.4276, 0.9919], ["Ca", 0.3108, 0.5849, 0.487], ["Ca", 0.1587, 0.3601, 0.856], ["Si", 0.3079, 0.2419, 0.8044], ["O", 0.9029, 0.0392, 0.8214], ["O", 0.6049, 0.3009, 0.8078], ["Si", 0.81, 0.8817, 0.923], ["Ca", 0.1522, 0.7154, 0.6535], ["Si", 0.5662, 0.7055, 0.5486], ["O", 0.0038, 0.5556, 0.5627], ["O", 0.8177, 0.6728, 0.62], ["O", 0.7386, 0.539, 0.9479], ["N", 0.3247, 0.3803, 0.8164], ["O", 0.6339, 0.5943, 0.5656], ["Ca", 0.8548, 0.8714, 0.6069], ["Ca", 0.4845, 0.297, 0.8599], ["O", 0.3921, 0.4295, 0.7043], ["Ca", 0.9669, 0.4271, 0.6196], ["Ca", 0.5903, 0.387, 0.7522], ["Si", 0.2, 0.8001, 0.8269], ["Ca", 0.0278, 0.5646, 0.4984], ["Ca", 0.4604, 0.2581, 0.591], ["O", 0.9494, 0.8066, 0.6637], ["O", 0.5959, 0.3306, 0.9586], ["Ca", 0.8097, 0.2369, 0.6549], ["O", 0.7942, 0.4006, 0.5824], ["O", 0.7789, 0.4844, 0.5072], ["Ca", 0.0393, 0.9845, 0.5352], ["O", 0.1967, 0.5142, 0.5307], ["O", 0.3963, 0.4265, 0.4543], ["O", 0.0229, 0.9635, 0.7364], ["Ca", 0.9329, 0.5076, 0.772], ["O", 0.1972, 0.6501, 0.5929], ["O", 0.3398, 0.2176, 0.7595], ["Ca", 0.9687, 0.0119, 0.6781], ["Ca", 0.6199, 0.0214, 0.8852], ["O", 0.3923, 0.1561, 0.8297], ["Si", 0.7138, 0.2845, 0.5811], ["O", 0.8705, 0.832, 0.5417], ["O", 0.4522, 0.4499, 0.6158], ["Si", 0.9603, 0.156, 0.5909], ["Si", 0.5437, 0.8832, 0.7445], ["O", 0.3167, 0.6131, 0.7586], ["O", 0.5296, 0.7873, 0.7122], ["O", 0.8464, 0.8687, 0.9691], ["Ca", 0.3888, 0.1284, 0.7045], ["Si", 0.1615, 0.1444, 0.9288], ["Ca", 0.9627, 0.7762, 0.734], ["N", 0.6289, 0.277, 0.5428], ["O", 0.5699, 0.5505, 0.7807], ["Ca", 0.4542, 0.7645, 0.8906], ["O", 0.6485, 0.0476, 0.8242], ["Si", 0.6224, 0.2061, 0.938], ["O", 0.7226, 0.145, 0.9653], ["O", 0.5921, 0.1862, 0.7102], ["O", 0.5498, 0.0098, 0.6657], ["Ca", 0.5751, 0.1089, 0.51], ["O", 0.1029, 0.8106, 0.8588], ["Ca", 0.2913, 0.413, 0.6478], ["Ca", 0.2784, 0.0317, 0.8576], ["Ca", 0.6735, 0.4844, 0.8295], ["O", 0.6329, 0.5488, 0.4556], ["Ca", 0.7608, 0.9343, 0.7954], ["N", 0.6682, 0.2175, 0.8932], ["O", 0.8569, 0.1589, 0.4679], ["O", 0.4309, 0.963, 0.7468], ["Si", 0.7688, 0.5054, 0.6985], ["O", 0.6753, 0.8557, 0.9162], ["Si", 0.9166, 0.4393, 0.8543], ["O", 0.4963, 0.6825, 0.9448], ["O", 0.4678, 0.644, 0.5212], ["Ca", 0.2746, 0.4157, 0.7519], ["O", 0.7071, 0.9393, 0.5751], ["Ca", 0.2111, 0.1231, 0.636], ["O", 0.3911, 0.4031, 0.9051], ["Ca", 0.6886, 0.674, 0.7539], ["O", 0.3424, 0.6947, 0.6593], ["Ca", 0.5348, 0.5029, 0.9302], ["Ca", 0.1794, 0.2988, 0.5449], ["O", 0.3352, 0.9774, 0.6091], ["O", 0.865, 0.7008, 0.7861], ["O", 0.1109, 0.5322, 0.7491], ["O", 0.0515, 0.6238, 0.9729], ["O", 0.4247, 0.964, 0.8991], ["Si", 0.3247, 0.0433, 0.5685], ["Ca", 0.8705, 0.2036, 0.9242], ["O", 0.321, 0.7522, 0.8419], ["O", 0.7762, 0.4489, 0.7407], ["O", 0.1432, 0.7119, 0.7947], ["O", 0.5075, 0.7705, 0.5841], ["Si", 0.8977, 0.672, 0.6586], ["Ca", 0.3862, 0.6333, 0.6014], ["O", 0.6706, 0.1026, 0.4429], ["N", 0.8466, 0.9273, 0.4416], ["O", 0.1326, 0.6001, 0.446], ["Ca", 0.5223, 0.3417, 0.6694], ["O", 0.2435, 0.2131, 0.4801], ["O", 0.0093, 0.5932, 0.6511], ["Si", 0.7688, 0.5228, 0.4632], ["N", 0.4988, 0.1303, 0.9476], ["Si", 0.2913, 0.3723, 0.9342], ["Si", 0.1401, 0.5431, 0.5725], ["Ca", 0.5888, 0.4646, 0.5199], ["Ca", 0.4449, 0.6133, 0.707], ["O", 0.3143, 0.7736, 0.4642], ["O", 0.8447, 0.5469, 0.8718], ["O", 0.117, 0.0857, 0.8901], ["O", 0.8495, 0.6357, 0.4618], ["O", 0.4052, 0.9209, 0.9748], ["O", 0.0273, 0.4967, 0.8339], ["N", 0.0113, 0.1923, 0.5461], ["Ca", 0.9864, 0.9593, 0.8728], ["O", 0.8393, 0.0099, 0.91], ["Ca", 0.5004, 0.7964, 0.4747], ["N", 0.8296, 0.6376, 0.6999], ["Ca", 0.964, 0.6878, 0.8432], ["Ca", 0.4124, 0.5792, 0.8164], ["O", 0.1935, 0.4698, 0.9376], ["N", 0.9999, 0.2098, 0.6343], ["Si", 0.1843, 0.6466, 0.755], ["O", 0.1779, 0.1989, 0.8145], ["Ca", 0.6686, 0.5088, 0.6215], ["O", 0.4569, 0.0624, 0.5551], ["Ca", 0.3933, 0.8791, 0.6676], ["O", 0.0117, 0.3923, 0.4751], ["O", 0.5615, 0.5909, 0.8701], ["O", 0.2225, 0.2644, 0.9138], ["Ca", 0.8218, 0.6281, 0.555], ["Ca", 0.7169, 0.6646, 0.9032], ["O", 0.9579, 0.3546, 0.8877], ["N", 0.2649, 0.0648, 0.9489], ["O", 0.9743, 0.0141, 0.5962], ["Si", 0.7847, 0.0387, 0.4631], ["O", 0.4701, 0.9851, 0.4688], ["O", 0.6288, 0.5091, 0.6894], ["O", 0.238, 0.985, 0.5388], ["O", 0.8841, 0.3507, 0.9726], ["Ca", 0.8605, 0.3112, 0.5194], ["O", 0.6473, 0.9804, 0.7342], ["O", 0.2511, 0.0043, 0.6861], ["Ca", 0.9397, 0.5008, 0.9369], ["Si", 0.6434, 0.0617, 0.6952], ["Si", 0.7424, 0.8835, 0.5346], ["O", 0.8783, 0.7915, 0.8962], ["O", 0.8177, 0.4265, 0.6642], ["O", 0.6022, 0.8263, 0.7812], ["O", 0.086, 0.0138, 0.4687], ["O", 0.2832, 0.1751, 0.577], ["O", 0.8134, 0.1842, 0.5878], ["O", 0.0543, 0.1717, 0.9566], ["O", 0.1581, 0.4272, 0.5978], ["O", 0.1562, 0.7399, 0.722], ["Ca", 0.0544, 0.0673, 0.7895], ["Ca", 0.7575, 0.2031, 0.8331], ["Ca", 0.2764, 0.9972, 0.4778], ["O", 0.7398, 0.9969, 0.5051], ["Si", 0.4041, 0.0229, 0.9411], ["Ca", 0.5269, 0.12, 0.7846], ["O", 0.3618, 0.2376, 0.6517], ["O", 0.641, 0.2843, 0.6214], ["O", 0.8156, 0.4215, 0.4351], ["O", 0.3365, 0.3534, 0.9771], ["Ca", 0.2205, 0.9176, 0.7406], ["N", 0.6486, 0.7854, 0.5197], ["Ca", 0.5408, 0.9526, 0.6005], ["O", 0.8419, 0.3828, 0.8207], ["O", 0.7737, 0.0662, 0.68], ["O", 0.2069, 0.9276, 0.8073], ["Ca", 0.0524, 0.2007, 0.4759]]}, "definitions": "The barrier for holes is the channel's valence edge less the insulator's, and that for electrons is the insulator's conduction edge less the channel's. By our own rule, the glass's valence edge passes over one filled level for every 20 anions, which in oxides usually puts it 0.2 to 0.7 eV under the highest, and with nitrogen can put it further. Its conduction edge passes over up to as many empty levels that are spread over fewer than ten atoms.", "run_times": ["r²SCAN and HSE06 on the channel's crystal in our DFT code (8 atoms): 28 s on 16 vCPUs (AMD EPYC).", "melt, quench and vibrations of the glass with PET-MAD, 6 runs (112 atoms): 1,668 to 2,996 s each on 4 vCPUs (AMD EPYC, Intel Xeon).", "r²SCAN relaxation of the glass in our DFT code, 6 runs (112 atoms): 234 to 1,024 s each on 16 vCPUs (AMD EPYC, Intel Xeon).", "levels of the glass in our DFT code, once with HSE06 and twice with dielectric-dependent PBE0, 6 runs (112 atoms): 234 to 1,181 s each on 16 vCPUs (AMD EPYC, Intel Xeon).", "melt and quench of the insulator on the channel with PET-MAD, 10 runs (256 atoms): 764 to 1,571 s each on 16 vCPUs (AMD EPYC, Intel Xeon).", "r²SCAN relaxation of the stack in our DFT code, 10 runs (256 atoms): 234 to 544 s each on 16 vCPUs (AMD EPYC, Intel Xeon)."]}